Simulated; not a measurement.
{"formula": "GdTe2", "space_group": "P4/nmm", "property": "relaxed structure and formation energy", "method": {"name": "r²SCAN+rVV10", "program": "dft", "known_error": "On compounds with a large volume per atom in our tests, it missed measured formation enthalpies by 0.06 eV per atom and volumes by 1.7% on average. Its competing phases and elements may have used any of our builds. Put on one zero, their energies agreed within 0.13 meV per atom in nine of ten, but about one magnetic run in fifty ended in another state."}, "notes": ["A learned potential took the relaxation's first steps, and DFT finished it. No distortion of lower symmetry was looked for, except any that an order of spins or orbitals brings, so the crystal may be unstable against one.", "The values with spin–orbit coupling rest on a further run, with no atom moved and the spins started along c. All the others leave it out.", "The hull is built from a list of measured and predicted phases of these elements, in the same method. Most of those were relaxed by a learned potential and then loosely by DFT, which in a few left the potential's cell as it was.", "The states at the Fermi level are averaged over about 0.1 eV.", "A label such as Te1 counts that element's sites, in the structure's order.", "The formation energy is relative to ferromagnetic hcp Gd and trigonal Te."], "caution": "Some of these results are doubtful; see the notes after them.", "structure": {"origin_choice": 2, "cell": {"a": 4.439, "c": 8.918}, "sites": [["Gd", "2c", 0.25, 0.25, 0.2715], ["Te", "2a", 0.75, 0.25, 0], ["Te", "2c", 0.25, 0.25, 0.6299]], "relaxed_in": "r²SCAN+rVV10", "before_relaxation": {"source": "a calculated one from the Materials Project", "space_group": "P4/nmm", "origin_choice": 2, "cell": {"a": 4.461, "c": 8.974}, "sites": [["Gd", "2c", 0.25, 0.25, 0.2722], ["Te", "2a", 0.75, 0.25, 0], ["Te", "2c", 0.25, 0.25, 0.6293]]}}, "values": {"formation_energy_eV_per_atom": -1.395, "energy_above_hull_meV_per_atom": 6, "cohesive_energy_eV_per_atom": 4.49, "band_gap_eV": 0.0, "states_at_fermi_level_per_eV_per_atom": 0.2, "unenhanced_sommerfeld_coefficient_mJ_per_K2_per_mol_of_atoms": 0.47, "density_g_per_cm3": 7.8, "volume_Å3_per_atom": 29.28, "magnetic_order": "antiferromagnetic", "kind_of_order_is_decided_in_this_method": false, "net_moment_μB_per_formula_unit": 0.0, "formation_energy_with_spin_orbit_eV_per_atom": -1.388, "band_gap_with_spin_orbit_eV": 0.0, "states_at_fermi_level_with_spin_orbit_per_eV_per_atom": 0.21, "dimensions_of_bonding": 3, "is_polar": false, "nearest_neighbours_Å": {"Te–Te": 3.14, "Gd–Te": 3.2}, "neighbours": {"Gd": "9 Te (1 at 3.20, 4 at 3.26 and 4 at 3.28 Å)", "Te1": "4 Te at 3.14 Å and 4 Gd at 3.28 Å", "Te2": "5 Gd (1 at 3.20 and 4 at 3.26 Å)"}, "lowest_mixture_of_other_formulas": [{"formula": "Gd2Te5", "space_group": "Cmcm", "share_of_atoms": 0.583, "formation_energy_eV_per_atom": -1.224, "structure_is_by_analogy": true}, {"formula": "Gd2Te3", "space_group": "Pnma", "share_of_atoms": 0.417, "formation_energy_eV_per_atom": -1.648, "structure_is_from": "the Materials Project"}], "energy_above_that_mixture_meV_per_atom": 6}, "notes_on_the_results": {"notes": ["Through its 9 Te, Gd shares faces with 4 Gd, edges with 8 Gd, and corners with 4 Gd.", "Another structure of this formula, one built by analogy in space group P4bm, lies 3 meV per atom above the crystal, which counts as a tie, and has nearly the same volume.", "The relaxed crystal is itself among the listed phases, one from the Materials Project, and the Materials Project or the COD lists a sample in its space group.", "The magnetic order is undecided, since the lowest states are too close to rank with confidence.", "Its electrons could fill whole bands, but these overlap the next by at least 0.77 eV.", "r²SCAN+rVV10 can choose the wrong magnetic order in a metal."]}, "run_times": {"relaxation_and_ground_state": ["r²SCAN+rVV10 single point, 8 runs (spin-polarised): from 10 s (6 atoms, 64 k-points) to 26 s (6 atoms, 486 k-points) on 4 vCPUs (AMD EPYC), summing to 2.3 min.", "r²SCAN+rVV10 single point, 4 runs (12 atoms, spin-polarised): from 8 s (96 k-points, light settings) to 27 s (256 k-points) on 16 vCPUs (AMD EPYC), summing to 60 s.", "r²SCAN+rVV10 relaxation, 4 runs (spin-polarised): from 12 s (6 atoms, 216 k-points, 6 steps) to 52 s (12 atoms, 256 k-points, 4 steps) on 16 vCPUs (AMD EPYC), summing to 89 s.", "r²SCAN+rVV10 single point with band energies (12 atoms, 256 k-points, bands at 194 k-points, spin-polarised): 70 s on 16 vCPUs (AMD EPYC).", "r²SCAN+rVV10 single point with density of states (12 atoms, 72 k-points, 576-point k-mesh for the density of states, spin-polarised): 32 s on 16 vCPUs (AMD EPYC).", "r²SCAN+rVV10+SOC single point with density of states (12 atoms, 72 k-points, 576-point k-mesh for the density of states): 12 min on 16 vCPUs (AMD EPYC).", "Together these used 4.4 vCPU-hours."]}}